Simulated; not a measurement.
{"formula": "Ag3Ga2AlSe6", "space_group": "I-4", "property": "second-order optical susceptibility", "method": {"name": "r²SCAN perturbation theory to third order, for the electrons at low frequency with the ions held", "program": "The DFT code, with our own scripts for the figures over directions", "known_error": "In our tests on CdTe, ZnGeP₂, GaAs and ZnO, whose gaps in r²SCAN are under 1.5 eV, the largest entries were 1.2, 1.2, 1.35 and 3.2 times those measured with infrared light (ZnO's by Zu et al., arXiv:2304.14532), and a smaller entry was far rougher."}, "notes": ["The response has local fields but no excitons, and keeps r²SCAN's own gap, which is about 1.1 eV on its k-mesh, though a mesh can miss the band edges.", "d is half of χ⁽²⁾, in Voigt's notation with x, y and z along a, b and c. Symmetry, and Kleinman's at low frequency, gives the entries that aren't listed, and all change sign in the inverted crystal.", "A powder's d is Kurtz and Perry's root mean square over orientations, which ignores phase matching. The largest d is a size, without its sign.", "The remaining notes are on the crystal's structure and ground state.", "r²SCAN puts Cu's and Ag's filled d levels too high, so such a compound's gap is typically 0.6 to 1.1 eV too narrow, and can close."], "structure": {"cell": {"a": 6.013, "c": 32.902}, "sites": [["Ag", "2a", 0, 0, 0], ["Ag", "2c", 0, 0.5, 0.25], ["Ag", "4e", 0, 0, 0.3341], ["Ag", "4f", 0, 0.5, 0.5832], ["Ga", "2b", 0, 0, 0.5], ["Ga", "2d", 0, 0.5, 0.75], ["Ga", "4e", 0, 0, 0.1667], ["Al", "4f", 0, 0.5, 0.0832], ["Se", "8g", 0.2147, 0.2506, 0.1244], ["Se", "8g", 0.2151, 0.251, 0.4581], ["Se", "8g", 0.2182, 0.2505, 0.7918]], "relaxed_in": "r²SCAN", "starting_structure": "a guess, made by putting other elements into another crystal's structure, and relaxing or resizing it with learned potentials"}, "values": {"powder_d_pm_per_V": 28.0, "largest_d_with_pump_and_harmonic_polarised_alike_pm_per_V": 38.3, "light_polarised_for_that_d": "at θ = 55° from z and φ = −40° from x", "d_pm_per_V": {"d14": -32.6, "d31": 5.95}, "refractive_indices_for_light_polarised": {"across c": 2.683, "along c": 2.641}, "miller_ratio_pm_per_V": 0.122}, "ground_state": {"method": "r²SCAN", "program": "dft", "energy_above_hull_meV_per_atom": 0, "magnetic_order": "none"}, "notes_on_the_results": {"notes": ["Miller's ratio is the powder's d over the cube of the mean linear susceptibility. The run bounds its own numerical error at 0.02 pm/V in an entry of d."]}, "run_times": {"this_property": ["r²SCAN DFPT Raman tensors and χ⁽²⁾ with their ground state (24 atoms, 4×4×4 k-mesh, 6×6×6 k-mesh for the density and further k-points of its own for the field's response): 1.7 h on 16 vCPUs (Intel Xeon)."]}}